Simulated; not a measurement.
{"material": "amorphous Sr₀.₈Y₀.₂O₁.₁ on GaN", "family": "amorphous insulators on GaN and silicon carbide", "design": {"channel": "GaN", "host": "Sr", "guest": "Y", "share": 0.2, "nitrogen": 0}, "what": "band alignment of amorphous Sr₀.₈Y₀.₂O₁.₁ on GaN(0001)", "method": "The line-up is the mean of 6 stacks in r²SCAN, and the insulator's edges are the median of 6 vibrating cells in dielectric-dependent PBE0. All were quenched with the learned potential PET-MAD. The channel's edges are HSE06's, with spin–orbit coupling. The code is our DFT code, but for the channel's lattice and spin–orbit shift and the permittivity, which are VASP's. The interfaces are abrupt, with no interlayer. A stack has a gap if r²SCAN gives it over 0.3 eV at its one k-point. The others are averaged in, and the barriers are unsound if they are the majority. VASP is version 6.6.1, in our patched build r9 for the channel, and our patched build r10 for the permittivity. Stacks and cells of the glass are tested by their structures, with limits of our own, and those that fail are left out of the means. A stack fails if no chain of bonds leads through its insulator, if it holds a molecule of N₂, or if it partly crystallised. A cell of the glass fails for either of the last two reasons, and also counts as partly crystallised if neighbouring cations' bond-order vectors q₆ overlap by over 0.5 on average. One with a bond between two anions is also run in r²SCAN on 2×2×2 k-points, and fails unless it has a gap of at least 0.5 eV there. Any that fail several tests are counted under only one. The method's own check against measurements was made without these tests. PET-MAD gives forces in two ways, as the gradient of its energy and by a quicker direct prediction, which needn't agree with it. The glass alone was quenched with the gradient. The stacks, and the glasses in the method's own check against measurements, were quenched with the direct forces. On average, the middles of the stacks' films are 82% as dense as the glass. The optical permittivity is from r²SCAN in VASP.", "check_against_measurements": {"summary": "Barriers for holes were compared with 18 photoemission values from three groups, mostly of simple oxides on GaN. A change of insulator within one group's values was 0.63 eV off, against 1.03 eV for predicting no change, but among the metal oxides alone it was hardly better than predicting no change. Barriers for electrons failed the same check (1.6 eV off, no better than no change), and oxynitrides, the interface's own dipole and the other properties are unchecked.", "properties": {"barrier for holes": {"bar": "missed, with an error in a change of 0.63 eV, where 0.5 was allowed and predicting no change gives 1.03", "least_change_taken_as_resolved": "0.65 eV"}}, "failed": {"barrier for electrons": "an error in a change of 1.63 eV, against a bar of 0.50 and 1.60 for predicting no change"}}, "known_limit": "Against 12 measured cases on GaN and SiC, ten of this method's conduction edges were within about 0.8 eV, as often high as low. MgO's was about 3 eV too low, and that of an oxide of Al and Ti 1.5 eV too high. So a change in the barrier for electrons between insulators was no better than predicting none.", "caveats": ["By our own rule, a cell is partly crystallised if its cations' strongest Bragg peak is over half a perfect crystal's. Glassy ones have 0.15 to 0.4 of it, and some lie between.", "The hybrid's gaps of these glasses can miss those of real films by about 2 eV either way. Silica's is 9.9 eV against a measured 8.9 (Afanas'ev and Stesmans, 2000), and MgO's barriers on GaN are 2.3 eV for holes and 0.1 for electrons, against a measured 1.2 and 2.8 (Supardan and colleagues, 2019)."], "percent_of_stacks_with_a_gap": null, "channel_gap_ev": 3.154, "values": {"electron_barrier_ev": null, "hole_barrier_ev": null, "insulator_gap_ev": 4.724, "density_g_cm3": 4.396, "optical_permittivity": 3.366}, "standard_errors_of_sampling": {"electron_barrier_ev": null, "hole_barrier_ev": null, "insulator_gap_ev": 0.059, "density_g_cm3": 0.061, "optical_permittivity": 0.034}, "tests_of_the_structures": {"stacks": {"calculated": 10, "passed": 6, "partly_crystallised": 4}, "cells_of_the_glass": {"calculated": 6, "passed": 6}}, "definitions": "The barrier for holes is the channel's valence edge less the insulator's, and that for electrons is the insulator's conduction edge less the channel's. By our own rule, the glass's valence edge passes over one filled level for every 20 anions, which in oxides usually puts it 0.2 to 0.7 eV under the highest, and with nitrogen can put it further. Its conduction edge passes over up to as many empty levels that are spread over fewer than ten atoms.", "notes_on_the_results": {"why_null": "Values of percent_of_stacks_with_a_gap, electron_barrier_ev and hole_barrier_ev that aren't known to be sound are left out."}, "run_times": ["r²SCAN and HSE06 on the channel's crystal in our DFT code (4 atoms): 11 s on 16 vCPUs (Intel Xeon).", "melt and quench of the insulator on the channel with PET-MAD, 10 runs (282 atoms): 878 to 1,743 s each on 16 vCPUs (AMD EPYC, Intel Xeon).", "r²SCAN relaxation of the stack in our DFT code, 10 runs (372 atoms): 611 to 2,356 s each on 16 vCPUs (Intel Xeon).", "melt, quench and vibrations of the glass with PET-MAD, on its energy's gradient, 6 runs (105 atoms): 1,993 to 2,174 s each on 4 vCPUs (Intel Xeon).", "r²SCAN relaxation of the glass in our DFT code, 6 runs (105 atoms): 148 to 606 s each on 16 vCPUs (AMD EPYC, Intel Xeon).", "levels of the glass in our DFT code, once with HSE06 and twice with dielectric-dependent PBE0, 6 runs (105 atoms): 276 to 524 s each on 16 vCPUs (AMD EPYC, Intel Xeon)."]}